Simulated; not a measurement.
{"formula": "Nb2CrMn5B2", "space_group": "P4/mbm", "property": "electric field gradients and quadrupole couplings", "method": {"name": "r²SCAN", "program": "dft", "known_error": "In our tests on 74 crystals, none a known magnet or with a U, 83 quadrupole couplings lay typically 10% from the measured ones, but small ones can be far off, and in four salts with nearly degenerate d orbitals Fe's Mössbauer splittings were mostly 1.6 to 3 times too large."}, "notes": ["The gradients are for atoms at rest. Vzz is the tensor's principal value of largest size. A coupling is the size of eQVzz/h, for the isotope's tabulated quadrupole moment Q (Stone, IAEA, INDC(NDS)-0833, 2021). A site's number counts its element's sites in the structure's order.", "The gradients are those of the magnetic state, whose order, uneven filling of the orbitals or slight distortion can give a site a gradient or an asymmetry that the structure's symmetry forbids. Where it makes a site's atoms differ, the largest is given. An NQR line leaves out the hyperfine field of that order, which would split it.", "The remaining notes are on the crystal's structure and ground state.", "r²SCAN puts the magnetic metals Cr, Fe and Co too low in energy beside many of their compounds, so one that has been made can seem unstable, most of all where that element is among its competing phases.", "r²SCAN can give a metal moments that are too large, or that the real one lacks, and can choose the wrong order."], "caution": "Some of these results are doubtful; see the notes after them.", "structure": {"cell": {"a": 8.622, "c": 3.169}, "sites": [["Nb", "4g", 0.1718, 0.6718, 0], ["Cr", "2a", 0, 0, 0], ["Mn", "2c", 0, 0.5, 0.5], ["Mn", "8j", 0.0672, 0.2155, 0.5], ["B", "4g", 0.3789, 0.8789, 0]], "relaxed_in": "r²SCAN", "starting_structure": "a calculated one from the Alexandria database"}, "values": {"sites": {"Nb": {"Vzz_1e21_V_per_m2": 4.57, "asymmetry": 0.81, "isotope": "93Nb", "quadrupole_coupling_size_MHz": 35.4, "highest_NQR_line_MHz": 5.57}, "Cr": {"Vzz_1e21_V_per_m2": -0.18, "asymmetry": 0.0, "isotope": "53Cr", "quadrupole_coupling_size_MHz": 0.641, "highest_NQR_line_MHz": 0.321}, "Mn1": {"Vzz_1e21_V_per_m2": 3.9, "asymmetry": 0.71, "isotope": "55Mn", "quadrupole_coupling_size_MHz": 31.1, "highest_NQR_line_MHz": 8.64}, "Mn2": {"Vzz_1e21_V_per_m2": 2.67, "asymmetry": 0.73, "isotope": "55Mn", "quadrupole_coupling_size_MHz": 21.3, "highest_NQR_line_MHz": 5.9}, "B": {"Vzz_1e21_V_per_m2": -0.39, "asymmetry": 0.1, "Vzz_axis": "along c", "isotope": "11B", "quadrupole_coupling_size_MHz": 0.386, "highest_NQR_line_MHz": 0.193}}}, "ground_state": {"method": "r²SCAN", "program": "dft", "energy_above_hull_meV_per_atom": 127, "magnetic_order": "ferrimagnetic"}, "notes_on_the_results": {"notes": ["By Löwdin's projections, B's p orbital along the axis of Vzz holds 0.98 electrons, and the two across it 0.97 each on average. These counts move charge from anions to cations, so they compare only between sites with like neighbours, and to about 0.03 electron. In our tests an imbalance of under 0.2 electron followed the gradient poorly.", "At Nb, Cr, Mn1 and Mn2, a coarser mesh of k-points may change the gradient by up to a quarter, or by 0.04 × 10²¹ V/m² where it is small.", "Where the asymmetry is near 1, Vzz's sign and axis say little."]}, "run_times": {"this_property": ["r²SCAN single point with electric field gradients, 2 runs (20 atoms, spin-polarised): 63 s (792 k-points) and 2.3 min (352 k-points) on 16 vCPUs.", "r²SCAN single point (20 atoms, 352 k-points, spin-polarised): 1.8 min on 16 vCPUs (Intel Xeon).", "Together these used 82 vCPU-minutes."]}}